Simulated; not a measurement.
{"formula": "AgIn4GaSe8", "space_group": "P-42m", "property": "infrared spectrum", "method": {"name": "r²SCAN+rVV10, from the harmonic vibrations at Γ and the Born charges, with the response to a field in r²SCAN", "program": "dft", "known_error": "In our tests of r²SCAN on 200 measured infrared and Raman lines of 41 crystals, half of the frequencies were within 1.6% and nine in ten within 7%, soft ones worst, but no intensity was compared with a measurement."}, "notes": ["By symmetry, the optical modes are 5A1 + 3B1, seen in Raman spectra alone; 6B2 + 11E, seen in both Raman and infrared spectra; and 3A2, seen in neither.", "Only a few kinds of bond are examined in naming a mode's motion, so it may also stretch others.", "The lines are at their harmonic, transverse frequencies. Stability away from Γ wasn't calculated. Intensities are areas, averaged over directions and for a mole of the formula as it's written. A relative one has the largest as 100, and is null where symmetry forbids the line. Brackets give the direction of the field that is absorbed. Only the main shares of the kinetic energy are given.", "The remaining notes are on the crystal's structure and ground state.", "r²SCAN+rVV10 puts Cu's and Ag's filled d levels too high, so such a compound's gap is typically 0.6 to 1.1 eV too narrow, and can close."], "caution": "Some of these results are doubtful; see the notes after them.", "structure": {"cell": {"a": 5.795, "c": 11.533}, "sites": [["Ag", "1a", 0, 0, 0], ["In", "4m", 0, 0.5, 0.2522], ["Ga", "1b", 0.5, 0.5, 0.5], ["Se", "4n", 0.2401, 0.2401, 0.3986], ["Se", "4n", 0.2731, 0.2731, 0.8795]], "relaxed_in": "r²SCAN+rVV10", "starting_structure": "a calculated one, made by putting other elements into a structure from the Materials Project or the Crystallography Open Database and relaxing it with the learned potential PET-OMat"}, "values": {"infrared_active_lines": 17, "strongest_line_cm-1": 219, "its_intensity_km_per_mol": 705, "total_intensity_km_per_mol": 2345, "highest_polar_longitudinal_frequency_cm-1": 254, "lines": [{"frequency_cm-1": 32, "symmetry": "E (⊥ c)", "relative_intensity": 1, "raman_active": true, "kinetic_energy": "Ag 48%, Se 40%"}, {"frequency_cm-1": 43, "symmetry": "E (⊥ c)", "relative_intensity": 0, "raman_active": true, "kinetic_energy": "In 66%, Se 33%"}, {"frequency_cm-1": 45, "symmetry": "B2 (∥ c)", "relative_intensity": 2, "raman_active": true, "kinetic_energy": "Ag 66%, Se 31%"}, {"frequency_cm-1": 51, "symmetry": "A2", "relative_intensity": null, "raman_active": false, "kinetic_energy": "In 66%, Se 34%"}, {"frequency_cm-1": 63, "symmetry": "B1", "relative_intensity": null, "raman_active": true, "kinetic_energy": "In 72%, Se 28%"}, {"frequency_cm-1": 64, "symmetry": "A1", "relative_intensity": null, "raman_active": true, "kinetic_energy": "Se 55%, In 45%"}, {"frequency_cm-1": 67, "symmetry": "E (⊥ c)", "relative_intensity": 5, "raman_active": true, "kinetic_energy": "Se 47%, In 32%, Ga 20%"}, {"frequency_cm-1": 80, "symmetry": "E (⊥ c)", "relative_intensity": 3, "raman_active": true, "kinetic_energy": "Se 64%, In 30%"}, {"frequency_cm-1": 82, "symmetry": "E (⊥ c)", "relative_intensity": 0, "raman_active": true, "kinetic_energy": "In 54%, Se 40%"}, {"frequency_cm-1": 110, "symmetry": "B2 (∥ c)", "relative_intensity": 3, "raman_active": true, "kinetic_energy": "Se 60%, Ga 37%"}, {"frequency_cm-1": 128, "symmetry": "A1", "relative_intensity": null, "raman_active": true, "kinetic_energy": "Se 99%"}, {"frequency_cm-1": 135, "symmetry": "B2 (∥ c)", "relative_intensity": 1, "raman_active": true, "kinetic_energy": "Se 82%"}, {"frequency_cm-1": 140, "symmetry": "E (⊥ c)", "relative_intensity": 25, "raman_active": true, "kinetic_energy": "Se 50%, Ag 39%"}, {"frequency_cm-1": 159, "symmetry": "A1", "relative_intensity": null, "raman_active": true, "kinetic_energy": "Se 97%"}, {"frequency_cm-1": 160, "symmetry": "B2 (∥ c)", "relative_intensity": 0, "raman_active": true, "kinetic_energy": "Se 84%"}, {"frequency_cm-1": 174, "symmetry": "E (⊥ c)", "relative_intensity": 36, "raman_active": true, "kinetic_energy": "Se 64%, In 36%", "motion": "stretches In–Se"}, {"frequency_cm-1": 175, "symmetry": "A2", "relative_intensity": null, "raman_active": false, "kinetic_energy": "Se 94%", "motion": "stretches In–Se"}, {"frequency_cm-1": 187, "symmetry": "E (⊥ c)", "relative_intensity": 23, "raman_active": true, "kinetic_energy": "Se 67%, In 32%", "motion": "stretches In–Se"}, {"frequency_cm-1": 188, "symmetry": "A1", "relative_intensity": null, "raman_active": true, "kinetic_energy": "Se 99%"}, {"frequency_cm-1": 192, "symmetry": "B1", "relative_intensity": null, "raman_active": true, "kinetic_energy": "Se 99%", "motion": "stretches In–Se"}, {"frequency_cm-1": 211, "symmetry": "E (⊥ c)", "relative_intensity": 9, "raman_active": true, "kinetic_energy": "In 51%, Se 49%", "motion": "stretches In–Se"}, {"frequency_cm-1": 212, "symmetry": "B2 (∥ c)", "relative_intensity": 92, "raman_active": true, "kinetic_energy": "Se 50%, In 38%", "motion": "stretches In–Se"}, {"frequency_cm-1": 219, "symmetry": "B2 (∥ c)", "relative_intensity": 0, "raman_active": true, "kinetic_energy": "Se 43%, Ga 37%, In 19%", "motion": "stretches Ga–Se"}, {"frequency_cm-1": 219, "symmetry": "E (⊥ c)", "relative_intensity": 100, "raman_active": true, "kinetic_energy": "Se 61%, In 37%", "motion": "stretches In–Se"}, {"frequency_cm-1": 220, "symmetry": "A2", "relative_intensity": null, "raman_active": false, "kinetic_energy": "Se 72%, In 28%", "motion": "stretches In–Se"}, {"frequency_cm-1": 227, "symmetry": "B1", "relative_intensity": null, "raman_active": true, "kinetic_energy": "Se 73%, In 27%", "motion": "stretches In–Se"}, {"frequency_cm-1": 237, "symmetry": "A1", "relative_intensity": null, "raman_active": true, "kinetic_energy": "Se 51%, In 49%", "motion": "stretches In–Se"}, {"frequency_cm-1": 244, "symmetry": "E (⊥ c)", "relative_intensity": 32, "raman_active": true, "kinetic_energy": "Ga 62%, Se 35%", "motion": "stretches Ga–Se"}]}, "ground_state": {"method": "r²SCAN+rVV10", "program": "dft", "energy_above_hull_meV_per_atom": 11, "magnetic_order": "none"}, "notes_on_the_results": {"notes": ["The second strongest line, at 212 cm⁻¹, is 92% as strong as the strongest, so a small error could make them change places.", "The Born charges, as means over directions and each element's atoms, are 1.12 for Ag, 2.84 for In, 2.53 for Ga and −1.88 for Se. A line's dipole needn't follow from the mean Born charges, since their principal values run from −2.66 to −0.93 for Se."]}, "run_times": {"this_property": ["r²SCAN+rVV10 finite-difference Γ-point phonons with their ground state (14 atoms, 64 k-points): 2.0 min on 16 vCPUs (AMD EPYC).", "r²SCAN DFPT permittivity and Born charges with their ground state (14 atoms, 64 k-points, 216-point k-mesh for the density and further k-points of its own for the field's response): 4.1 min on 4 vCPUs (AMD EPYC 9R45).", "Together these used 49 vCPU-minutes."]}}